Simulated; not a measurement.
{"formula": "Y2ZrSi2", "space_group": "P4/mbm", "property": "relaxed structure and formation energy", "method": {"name": "r²SCAN", "program": "dft", "known_error": "On alloys and other crystals with few anions or none in our tests, it missed measured formation enthalpies by 0.05 eV per atom and volumes by 1.5% on average. Its competing phases and elements may have used any of our builds. Put on one zero, their energies agreed within 0.13 meV per atom in nine of ten, but about one magnetic run in fifty ended in another state."}, "notes": ["A learned potential took the relaxation's first steps, and DFT finished it. No distortion of lower symmetry was looked for, except any that an order of spins or orbitals brings, so the crystal may be unstable against one.", "The hull is built from a list of measured and predicted phases of these elements, in the same method. Most of those were relaxed by a learned potential and then loosely by DFT, which in a few left the potential's cell as it was.", "In our tests the cohesive energies of 22 transition metals missed by 0.4 eV per atom on average, and a compound carries its elements' errors in proportion.", "The states at the Fermi level are averaged over about 0.1 eV.", "The formation energy is relative to hcp Y (ferromagnetic in r²SCAN, unlike the real metal; the moments lower that metal by about 40 meV per Y atom), ω-Zr (lower in r²SCAN than its usual form) and diamond Si.", "Our list of phases has no other structure of this formula, so none was compared.", "r²SCAN can give a metal moments that are too large, or that the real one lacks, and can choose the wrong order."], "values": {"formation_energy_eV_per_atom": -0.773, "energy_above_hull_meV_per_atom": 83, "cohesive_energy_eV_per_atom": 5.43, "band_gap_eV": 0.0, "states_at_fermi_level_per_eV_per_atom": 0.49, "unenhanced_sommerfeld_coefficient_mJ_per_K2_per_mol_of_atoms": 1.15, "density_g_per_cm3": 4.83, "volume_Å3_per_atom": 22.35, "magnetic_order": "antiferromagnetic", "kind_of_order_is_decided_in_this_method": true, "net_moment_μB_per_formula_unit": 0.0, "dimensions_of_bonding": 3, "is_polar": false, "nearest_neighbours_Å": {"Si–Si": 2.45, "Zr–Si": 2.91, "Y–Si": 2.97}, "neighbours": {"Y": "6 Si (2 at 2.97 and 4 at 3.05 Å), 4 Zr at 3.41 Å and 1 Y at 3.68 Å", "Zr": "4 Si at 2.91 Å and 8 Y at 3.41 Å", "Si": "1 Si at 2.45 Å, 2 Zr at 2.91 Å and 6 Y (2 at 2.97 and 4 at 3.05 Å)"}, "lowest_mixture_of_other_formulas": [{"formula": "Y5Si3", "space_group": "P6_3/mcm", "share_of_atoms": 0.533, "formation_energy_eV_per_atom": -0.784, "structure_is_from": "the Materials Project"}, {"formula": "Y2Zr3Si4", "space_group": "P2_1/c", "share_of_atoms": 0.3, "formation_energy_eV_per_atom": -0.943, "structure_is_from": "Alexandria"}, {"formula": "Zr3Si2", "space_group": "P4/mbm", "share_of_atoms": 0.167, "formation_energy_eV_per_atom": -0.928, "structure_is_from": "the Materials Project"}], "energy_above_that_mixture_meV_per_atom": 83}, "structure": {"cell": {"a": 7.293, "c": 4.203}, "sites": [["Y", "4g", 0.1783, 0.6783, 0], ["Zr", "2b", 0, 0, 0.5], ["Si", "4h", 0.3813, 0.8813, 0.5]], "relaxed_in": "r²SCAN", "before_relaxation": {"source": "a calculated one from the Alexandria database", "space_group": "P4/mbm", "cell": {"a": 7.301, "c": 4.148}, "sites": [["Y", "4g", 0.1762, 0.6762, 0], ["Zr", "2b", 0, 0, 0.5], ["Si", "4h", 0.3772, 0.8772, 0.5]]}}, "run_times": {"relaxation_and_ground_state": ["The learned potential PET-MAD, first guess at the structure, which DFT may not use (10 atoms): 8 s on 4 vCPUs (Intel Xeon).", "r²SCAN single point, 6 runs (10 atoms): from 6 s (160 k-points, light settings) to 28 s (160 k-points, spin-polarised, light settings) on 4 vCPUs (Intel Xeon), summing to 1.8 min.", "r²SCAN single point, 8 runs (spin-polarised): from 9 s (10 atoms, 384 k-points) to 35 s (20 atoms, 192 k-points) on 16 vCPUs, summing to 2.8 min.", "r²SCAN relaxation, 2 runs (spin-polarised, 4 steps): 10 s (10 atoms, 225 k-points) and 26 s (20 atoms, 5×5×5 k-mesh) on 16 vCPUs (Intel Xeon).", "r²SCAN single point with band energies (20 atoms, 192 k-points, bands at 78 k-points, spin-polarised): 41 s on 16 vCPUs (Intel Xeon).", "Together these used 73 vCPU-minutes."]}}